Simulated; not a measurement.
{"formula": "SrMgAsH", "space_group": "P4/nmm", "property": "relaxed structure and formation energy", "method": {"name": "r²SCAN", "program": "dft", "known_error": "On compounds other than oxides and halides in our tests, it missed measured formation enthalpies by 0.06 eV per atom and volumes by 1.6% on average. Its competing phases and elements may have used any of our builds. Put on one zero, their energies agreed within 0.13 meV per atom in nine of ten, but about one magnetic run in fifty ended in another state."}, "notes": ["A learned potential took the relaxation's first steps, and DFT finished it. No distortion of lower symmetry was looked for, except any that an order of spins or orbitals brings, so the crystal may be unstable against one.", "The hull is built from a list of measured and predicted phases of these elements, in the same method. Most of those were relaxed by a learned potential and then loosely by DFT, which in a few left the potential's cell as it was.", "The formation energy leaves out zero-point energy, which matters with so much hydrogen.", "The formation energy is relative to fcc Sr (ferromagnetic in r²SCAN, unlike the real metal; the moments lower that metal by about 8 meV per Sr atom), hcp Mg, black As (not its usual form) and H₂ molecules.", "Our list of phases has no other structure of this formula, so none was compared.", "The gap in r²SCAN is typically 20 to 30% too narrow, by our tests."], "values": {"formation_energy_eV_per_atom": -0.964, "energy_above_hull_meV_per_atom": 10, "cohesive_energy_eV_per_atom": 3.14, "band_gap_eV": 1.68, "gap_is_direct": false, "least_direct_gap_eV": 1.87, "density_g_per_cm3": 3.78, "volume_Å3_per_atom": 20.61, "magnetic_order": "none", "dimensions_of_bonding": 3, "is_polar": false, "nearest_neighbours_Å": {"Sr–H": 2.5, "Mg–As": 2.66}, "neighbours": {"Sr": "4 H at 2.50 Å and 4 As at 3.43 Å [SrH₄As₄ square antiprism]", "Mg": "4 As at 2.66 Å [MgAs₄ tetrahedron]", "As": "4 Mg at 2.66 Å and 4 Sr at 3.43 Å", "H": "4 Sr at 2.50 Å"}, "shortest_distances_of_other_pairs_Å": {"Mg–Mg": 3.02, "Sr–Mg": 3.86, "Sr–Sr": 3.98}, "lowest_mixture_of_other_formulas": [{"formula": "SrMg2As2", "space_group": "P-3m1", "share_of_atoms": 0.625, "formation_energy_eV_per_atom": -1.161, "structure_is_from": "the Materials Project"}, {"formula": "SrH2", "space_group": "Pnma", "share_of_atoms": 0.375, "formation_energy_eV_per_atom": -0.661, "structure_is_from": "the Materials Project"}], "energy_above_that_mixture_meV_per_atom": 10}, "structure": {"origin_choice": 2, "cell": {"a": 4.278, "c": 9.008}, "sites": [["Sr", "2c", 0.25, 0.25, 0.3561], ["Mg", "2a", 0.75, 0.25, 0], ["As", "2c", 0.25, 0.25, 0.8237], ["H", "2b", 0.75, 0.25, 0.5]], "relaxed_in": "r²SCAN", "before_relaxation": {"source": "a calculated one, made by putting other elements into a structure from the Materials Project or the Crystallography Open Database and relaxing it with the learned potential PET-OMat", "space_group": "P4/nmm", "origin_choice": 2, "cell": {"a": 4.305, "c": 8.97}, "sites": [["Sr", "2c", 0.25, 0.25, 0.3563], ["Mg", "2a", 0.75, 0.25, 0], ["As", "2c", 0.25, 0.25, 0.8203], ["H", "2b", 0.75, 0.25, 0.5]]}}, "notes_on_the_results": {"notes": ["Through its 4 As and 4 H, Sr shares faces with 4 Sr, edges with 4 Sr and 4 Mg, and corners with 4 Sr and 8 Mg. Through its 4 As, Mg shares edges with 4 Sr and 4 Mg, and corners with 8 Sr and 4 Mg (Mg–As–Mg 107°).", "No moments survive from a start with parallel spins.", "The band gap is indirect, from a point near k = (0.07, 0.07, 0.5) to M. The least direct gap lies at Γ. Here k is in the reciprocal axes of the conventional cell."]}, "run_times": {"relaxation_and_ground_state": ["The learned potential PET-MAD, first guess at the structure, which DFT may not use (8 atoms): 11 s on 4 vCPUs (AMD EPYC).", "r²SCAN single point, 2 runs (8 atoms): 6 s (64 k-points, spin-polarised) and 15 s (216 k-points) on 4 vCPUs (Intel Xeon).", "r²SCAN relaxation (8 atoms, 64 k-points, 6 steps): 9 s on 4 vCPUs (Intel Xeon).", "r²SCAN single point with band energies, 3 runs (8 atoms, 64 k-points): from 8 s (bands at 59 k-points) to 10 s (bands at 10 k-points) on 4 vCPUs (Intel Xeon), summing to 26 s.", "Together these used 4.5 vCPU-minutes."]}}